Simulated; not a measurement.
{"film": "amorphous In–Ga–Zn oxide (In:Ga:Zn = 1:2:1)", "defect": "one added H", "method": "Plane-wave PAW DFT in VASP 6.6.1, with the potentials In_d, Ga_d_GW, Zn, O and H, at 450 eV, in a periodic amorphous cell of about 72 metal atoms, made self-consistent at the one k-point (¼, ¼, ¼). Each run begins with a rough one in PBEsol, which in a charged cell gives a BRMIX warning, as it starts from neutral atoms. Every run is a single point at a structure that r²SCAN relaxed in our DFT code, in a cell that a learned potential had quenched. A defect's structure is a minimum from a search about one site. It needn't be the lowest there, nor its charge the stable one. The cell has one defect for about 100 O, and a uniform background cancels any charge. Its O are matched to the perfect film's by the least movement, which also names any vacant site, and a distance from the defect is from the nearest of that site and its H. r²SCAN and LAK are meta-GGAs, and HSE06 is a screened hybrid. A shift is a core electron's binding energy, as XPS sees it, less its element's mean in the perfect cell. An initial-state shift has no hole, and is that of the depth of r²SCAN's 1s level, for the metals too. A shift with the hole comes from the cost in total energy of taking an electron from one atom's O 1s, In 3d, Ga 2p or Zn 2p shell and out of the cell, while the valence electrons relax, without spin, and the atoms and the other core electrons are held. That cost less the 1s level's depth is set against its mean over eight O, or two atoms of that metal, drawn at random from the perfect cell, and the difference is added to the initial-state shift. A defect's cell is aligned with the perfect one on the levels of the half of the atoms that lie furthest from the defect. The atoms described are any hydroxyl's O, the nearest metal to any H on metal and, where electrons are trapped, the nearby metal or pair of metals whose spheres gain most s electrons in r²SCAN. Beside an H, those must also match the metals that hold the electrons in our DFT code. If that leaves no O or no metal, the most changed one is added, which is that within 4 Å whose 1s level the defect moves most, up or down. In, Ga and Zn count as bonded to O within 2.65, 2.35 and 2.5 Å, and to H within 2.45, 2.2 and 2.25, and H to O within 1.3.", "film's_making": "The film is modelled by 8 cubic, periodic and stoichiometric cells of 171 atoms, with no surface and no hydrogen of their own. A learned potential cooled each from a melt, at 10 K/ps from 1,900 to 700 K, at no pressure. r²SCAN relaxed the cells to zero pressure, though a cube keeps a shear stress of about 1 GPa, and aged them: it put a vacancy (neutral, and +2) or a proton at each O, or a hydride beside each metal atom, relaxed, undid that and relaxed again, and kept any form that was over 0.04 eV lower with no O–O or metal–metal bond. A wider search can still find lower ones. A sputtered or ALD film isn't made so, and its structure may differ.", "known_errors": "An initial-state shift can have the wrong sign beside a defect: in our first 450 or so defects, r²SCAN's hole added 0.4 to 1.0 eV at a hydroxyl, and took 0.3 to 1.0 eV from a metal with trapped electrons, 0.2 ± 0.1 from a hydride's metal and 0.1 ± 0.2 from an O beside a vacancy. Beside a charged defect that was alone, with no free carriers, the shifts would be roughly 0.2 eV higher for each positive charge and lower for each negative one, which can be 100% of them, and that isn't added. The few drawn atoms leave the zero of the shifts with a hole unsure by about 0.04 eV, or 8% of a shift of 0.5 eV. In five defects' cells, a cutoff of 600 eV or four k-points moved r²SCAN's shifts by at most 0.01 eV, or 2% of their mean size. Between gases, such shifts were within about 5% of those of PySCF with all electrons, though each metal had only two or three gases. No larger cell was tried, and no second code has repeated a film.", "lab_check": "Against hydroxyls' measured O 1s shifts in eight crystalline hydroxides and oxyhydroxides, r²SCAN's were 14% (0.16 eV) off on average, mostly too small, which passes our bar of 25%. LAK's and HSE06's were 12% off. In amorphous InGaZnO₄, ZnGa₂O₄ and ZnAl₂O₄, seven separations of O 1s from a metal's line, less the same in that metal's own oxide, were 92% (0.23 eV) off in r²SCAN, which misses that bar, though the sources themselves scatter by 0.1 to 0.3 eV. The shifts of metal–metal bonds in GaSe and InSe had the right sign and were 33% too small, but are too few for a test. No shift at a vacancy or a hydride was checked.", "series": "XPS shifts: added H atoms in amorphous In–Ga–Zn oxide (In:Ga:Zn = 1:2:1)", "cell": {"name": "cell 3, site 125", "atoms_with_no_defect": "In18 Ga36 Zn18 O99", "side_Å": 12.83, "film's_density_g/cm³": 5.66}, "charge": "−1", "hydrogen_is": "H on metal", "atoms_within_4_Å_of_the_defect_or_described_below,_by_their_numbers_in_this_cell,_xyz_in_Å": "H 171: 0.00 0.00 0.00; Zn 57: 0.15 -1.66 -0.12; Ga 29: -1.42 0.92 -0.77; O 140: -2.36 0.05 0.67; Ga 40: -1.28 0.84 1.97; O 131: 0.72 -1.32 -2.06; O 103: -0.12 1.81 -1.86; O 122: -1.03 2.29 0.70; O 125: 0.30 0.42 2.72; Ga 31: 1.59 -0.81 2.19; O 74: 0.77 -2.34 1.58; O 166: -2.10 -0.41 -2.03; O 85: 1.87 2.32 0.44; Zn 68: 1.22 0.70 -2.72; O 133: 2.90 -0.50 0.91; O 96: -1.48 -2.72 -0.62; Ga 43: 3.12 1.04 -0.12; Ga 48: 0.39 3.30 -0.57; O 111: 3.03 0.67 -1.91; In 11: -3.34 -1.53 -0.25; In 13: -1.07 -1.90 -3.01; O 135: -2.92 1.99 -1.55", "about_this_form": ["This form came from a search for H on metal, which usually isn't the lowest at this charge: in r²SCAN a hydroxyl beside a metal–metal bond is often lower.", "The film doesn't go back once this defect is undone, so its changes include a lasting rearrangement."], "atoms": [{"line": "O 1s of atom 140", "is": "the most changed O within 4 Å", "neighbours_(and_how_many_O_each_metal_has)": "Ga at 1.86 Å (4 O), Ga at 1.92 Å (5 O), In at 2.08 Å (6 O)", "from_the_defect_Å": 2.45, "in_the_perfect_film": "Ga at 1.89 Å (4 O), Ga at 1.91 Å (5 O), Zn at 2.14 Å (4 O), In at 2.29 Å (6 O)", "moved_from_there_Å": 1.02, "initial-state_shift_in_r²SCAN_eV": -0.34, "of_which_the_change_from_the_perfect_film_eV": -0.95, "shift_with_the_hole_eV": {"r²SCAN": -0.29, "LAK": -0.29, "HSE06": -0.3}}, {"line": "Zn 2p of atom 57", "is": "the nearest metal to an H on metal", "neighbours": "O at 1.94, 2.01 and 2.04 Å; H at 1.67 Å; nearest metal Ga at 2.85 Å", "from_the_defect_Å": 1.67, "in_the_perfect_film": "O at 1.90, 1.99, 2.00 and 2.14 Å; nearest metal Ga at 2.91 Å", "moved_from_there_Å": 0.21, "initial-state_shift_in_r²SCAN_eV": 0.55, "of_which_the_change_from_the_perfect_film_eV": 0.1, "shift_with_the_hole_eV": {"r²SCAN": 0.28, "LAK": 0.29, "HSE06": 0.28}}], "other_atoms_within_4_Å": {"columns": "the atom (and its neighbours), its distance from the defect in Å, its initial-state shift in r²SCAN, and the change in that from the perfect film, in eV", "rows": ["Ga 29 (5 O and 1 H, was 5 O) 1.86 0.00 -0.24", "Ga 40 (4 O) 2.49 0.14 -0.04", "O 131 (InGaZn2) 2.55 0.07 -0.14", "O 103 (InGa2Zn) 2.60 0.04 -0.18", "O 122 (Ga4, was Ga3) 2.60 0.18 -0.15", "O 125 (Ga2Zn) 2.77 -0.02 -0.04", "Ga 31 (4 O) 2.82 -0.38 0.02", "O 74 (GaZn2) 2.93 -0.36 -0.11", "O 166 (In2Ga2) 2.95 0.00 0.00", "O 85 (Ga3) 3.01 0.16 -0.08", "Zn 68 (5 O) 3.06 0.22 -0.07", "O 133 (InGa2) 3.08 0.14 0.18", "O 96 (In2GaZn) 3.16 0.27 -0.03", "Ga 43 (4 O) 3.29 -0.09 0.04", "Ga 48 (6 O, was 5 O) 3.37 -0.16 -0.01", "O 111 (Ga2Zn) 3.64 -0.19 -0.02", "In 11 (6 O) 3.68 -0.06 -0.30", "In 13 (6 O) 3.72 -0.04 0.02", "O 135 (InGa3) 3.86 0.23 -0.30"]}, "initial-state_shifts_in_r²SCAN_of_the_cell's_99_O": {"mean_change_from_the_perfect_film_of_the_12_within_4_Å_eV": -0.15, "greatest_eV": {"here": 0.86, "at_the_same_sites_in_the_perfect_film": 0.86}, "number_over_+0.8_eV": {"here": 2, "at_the_same_sites_in_the_perfect_film": 1}}, "rough_addition_to_the_shifts_beside_the_defect_if_it_were_alone,_with_no_background_or_free_carriers,_as_a_point_charge_in_the_film's_calculated_static_permittivity_eV": -0.21, "mean_seconds_for_one_hole_on_16_vCPUs,_with_the_last_two_starting_from_r²SCAN's_orbitals": {"the start in PBEsol": 214, "r²SCAN": 388, "LAK": 426, "HSE06": 2454}, "run_times": ["r²SCAN ground state, with core levels and field gradients, in VASP, 2 runs (171 to 172 atoms): 829 to 881 s each on 16 vCPUs (AMD EPYC, Intel Xeon).", "single points with a core hole in r²SCAN, then LAK, then HSE06, in VASP, 2 runs (172 atoms): 3,430 to 3,536 s each on 16 vCPUs (AMD EPYC).", "LAK ground state, with core levels and field gradients, in VASP (172 atoms): 771 s on 16 vCPUs (Intel Xeon).", "HSE06 ground state, with core levels and field gradients, in VASP (172 atoms): 4,989 s on 16 vCPUs (AMD EPYC)."]}